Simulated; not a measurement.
{"formula": "ScH3", "space_group": "Fm-3m", "property": "Seebeck coefficient against doping and temperature", "of": {"carriers": "electrons"}, "method": {"name": "Boltzmann equation at a constant relaxation time, on HSE06's bands with spin–orbit coupling, as our own script fitted them to its levels and r²SCAN's", "program": "The DFT code and BoltzTraP2 26.3.1", "known_error": "In our tests on five undoped semimetals at 300 K, it had the wrong sign in two, and missed the measured coefficients by 8 to 79 μV/K, while it gave another, Fe₂VAl, a false gap of about 1 eV. In later tests with the DFT code on ScAs and WSi₂, whose bands overlap by over 1 eV, it had the right signs, and missed their small coefficients by up to 7 μV/K. Our only test on a doped crystal whose bands overlap by over 0.1 eV in r²SCAN was Cu₃SbSe₄, which is really a semiconductor, and there it missed measured coefficients by up to 370 μV/K."}, "notes": ["BoltzTraP2 interpolated the bands from 619 k-points that symmetry leaves distinct, and misses further points near the edges by about 2 meV.", "Each mass is that of one parabolic band with as many electrons and the same conductivity or Seebeck coefficient. Those are of the electrons alone, and count the undoped crystal's own among them.", "While one sign of carrier conducts, the coefficient depends on how the relaxation time changes with energy, and not on its length. The second set of values has scattering in proportion to the density of states, which in doped crystals missed measurements by more, nearly always falling short, and sometimes had the wrong sign. Among undoped semimetals it had the measured sign in CoSi, NbP, NbAs, TaAs and ScAs, but on r²SCAN's bands not in Fe₂VAl.", "Doping only moves the Fermi level in the static crystal's bands, which is crude at 10²¹ per cm³. Phonon drag and polarons are left out, and whether the crystal can be so doped or so heated isn't calculated."], "caution": "Some of these results are doubtful; see the notes after them.", "values": {"net_doping_per_cm3": [1e+18, 1e+19, 1e+20, 1e+21], "seebeck_coefficient_microvolt_per_K": {"300 K": [-8, -8, -8, -11], "600 K": [-13, -13, -14, -20], "900 K": [-17, -17, -18, -28]}, "seebeck_coefficient_with_scattering_by_density_of_states_microvolt_per_K": {"300 K": [46, 46, 46, 38], "600 K": [109, 109, 108, 95], "900 K": [116, 116, 117, 120]}, "conductivity_over_relaxation_time_1e18_per_ohm_m_s": {"300 K": [160, 160, 160, 160], "600 K": [160, 160, 160, 170], "900 K": [170, 170, 170, 170]}, "undoped_seebeck_coefficient_microvolt_per_K": {"300 K": -8, "600 K": -13, "900 K": -17}, "undoped_seebeck_coefficient_with_scattering_by_density_of_states_microvolt_per_K": {"300 K": 46, "600 K": 109, "900 K": 116}, "undoped_conductivity_over_relaxation_time_1e18_per_ohm_m_s": {"300 K": 160, "600 K": 160, "900 K": 170}, "undoped_carriers_of_each_sign_per_cm3": {"300 K": 1.5e+21, "600 K": 1.6e+21, "900 K": 1.6e+21}, "fermi_level_above_the_conduction_band_bottom_eV": {"300 K": [0.15, 0.15, 0.16, 0.19], "600 K": [0.13, 0.13, 0.14, 0.17], "900 K": [0.11, 0.11, 0.11, 0.15]}, "conductivity_mass_in_electron_masses": {"300 K": [0.77, 0.77, 0.77, 0.79], "600 K": [0.8, 0.8, 0.8, 0.82], "900 K": [0.84, 0.84, 0.84, 0.85]}, "seebeck_mass_in_electron_masses": {"300 K": [3.4, 3.4, 3.4, 3.5], "600 K": [3.6, 3.6, 3.6, 3.7], "900 K": [3.8, 3.8, 3.8, 3.8]}, "highest_power_factor_over_relaxation_time_1e10_W_per_m_K2_s": {"300 K": 1.8, "600 K": 6.7, "900 K": 14}, "doping_at_that_power_factor_per_cm3": {"300 K": 1e+21, "600 K": 1e+21, "900 K": 1e+21}, "seebeck_coefficient_at_that_power_factor_microvolt_per_K": {"300 K": -11, "600 K": -20, "900 K": -28}, "overlap_of_these_bands_eV": 0.42}, "structure": {"cell": {"a": 4.747}, "sites": [["Sc", "4a", 0, 0, 0], ["H", "4b", 0.5, 0.5, 0.5], ["H", "8c", 0.25, 0.25, 0.25]], "relaxed_in": "r²SCAN", "starting_structure": "a calculated one from the Materials Cloud three-dimensional crystals database, as copied in the data set Massive Atomic Diversity"}, "ground_state": {"method": "r²SCAN", "program": "dft", "energy_above_hull_meV_per_atom": 114, "magnetic_order": "none"}, "notes_on_the_results": {"notes": ["The bands are r²SCAN's, corrected by a fit to HSE06's own levels at 84 k-points. Near the edges the fit misses a point that is left out of it by about 17 meV, on average.", "The bands have an overlap of 0.42 eV, against an overlap of 0.34 eV in r²SCAN with spin–orbit coupling. A narrow gap or an overlap can change much with the method, and these results with it.", "Within 0.3 eV of their bottom, the conduction bands have minima at L (4 valleys), at L (4 valleys, 0.02 eV higher), at Γ (one valley, 0.17 eV higher) and at Γ (one valley, 0.19 eV higher). Valleys with a barrier of under 15 meV between them count as one.", "If the real crystal has a gap, even HSE06 may leave it too narrow or closed, since the structure was relaxed without one, which can move the bonds that set it.", "The undoped crystal's own electrons and holes change the coefficient by 10 μV/K or more up to 10²¹ per cm³ at 300 K, up to 10²¹ at 600 K and up to 10²¹ at 900 K, and the second set's often at heavier doping and lower temperature too. Those values hang on the overlap, and on giving electrons and holes the same relaxation time.", "The undoped values hang on the overlap, and the coefficient above all on the assumption that electrons and holes have the same relaxation time. At 300, 600 and 900 K the two sets disagree even in its sign, so the bands alone don't settle it.", "The highest power factor is sought among the dopings of 10¹⁷ to 10²¹ per cm³ that give the coefficient the carriers' own sign, and leave the Fermi level within 0.5 eV of the overlap. At 300, 600 and 900 K it is still rising at one of those limits. At 300, 600 and 900 K its coefficient is under 100 μV/K in size, so the carriers' own conduction of heat would leave a poor thermoelectric.", "The remaining notes are on the crystal's structure and ground state.", "The crystal lies 114 meV per atom above another structure of this formula, one built by analogy with a form of YH₃, in space group P6_3cm."]}, "run_times": {"this_property": ["r²SCAN+SOC single point with band energies, 7 runs (4 atoms, 12×12×12 k-mesh): from 6 s (bands at 26 k-points) to 11 s (bands at 247 k-points) on 4 vCPUs (Intel Xeon), summing to 62 s.", "Gaussian-process model of a hybrid's correction to the bands, 4 runs: 2 s each on 4 vCPUs (Intel Xeon), summing to 8 s.", "HSE06+SOC single point with band energies, 3 runs (4 atoms, 6×6×6 k-mesh, light settings): from 12 s to 18 s (both of those: bands at 20 k-points) on 16 vCPUs (Intel Xeon), summing to 44 s.", "BoltzTraP2, band interpolation and Boltzmann transport (4 atoms, 6 bands, 619 irreducible k-points): 59 s on 4 vCPUs (Intel Xeon).", "BoltzTraP2, band interpolation and search for valleys (4 atoms, 6 bands, 619 irreducible k-points): 59 s on 4 vCPUs (Intel Xeon).", "Together these used 24 vCPU-minutes."]}}